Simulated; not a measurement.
{"formula": "Cu", "space_group": "Fm-3m", "property": "sound speeds, the Debye temperature, and rough estimates of the thermal conductivity", "method": {"name": "Christoffel's equation for sound, starting from the crystal as relaxed in SCAN", "program": "VASP 6.6.1", "run_in": "SCAN", "by_quantity": ["Debye temperature, longitudinal speed of sound, transverse speed of sound: SCAN, from the elastic constants"], "in_general": "The elastic constants, from strained cells in the ground state's own method, give the speeds and the Debye temperature. Cahill's model gives the conductivity of a glass, and Slack's formula a rough one for the crystal, with no scattering calculated and the anharmonicity guessed from Poisson's ratio. In our test on 51 measured crystals, with r²SCAN's elastic constants, Slack's was typically off by a factor of 2.6, either way. The ground state's own program gives the stresses. Our own scripts fit the elastic constants to them, and apply the published formulas."}, "structure": {"cell": {"a": 3.564}, "sites": [["Cu", "4a", 0, 0, 0]], "relaxed_in": "SCAN", "starting_structure": "a measured one from the Crystallography Open Database"}, "values": {"longitudinal_sound_speed_of_a_polycrystal_in_km/s": 5.05, "shear_sound_speed_of_a_polycrystal_in_km/s": 2.52, "Debye_mean_of_the_sound_speeds_in_km/s": 2.77, "highest_sound_speed_in_any_direction_in_km/s": 5.5, "lowest_sound_speed_in_any_direction_in_km/s": 1.81, "acoustic_impedance_of_a_polycrystal_in_MRayl": 47.1, "Debye_temperature_from_the_elastic_constants_in_K": 368, "least_lattice_thermal_conductivity_at_300_K_by_Cahill's_model_in_W/(m_K)": 0.99, "lattice_thermal_conductivity_at_300_K_by_Slack's_formula_in_W/(m_K)": null}, "notes_on_the_results": {"notes": ["Sound, from the elastic constants by VASP's SCAN: in a polycrystal 5.05 km/s lengthwise and 2.52 in shear, from a bulk modulus of 159 GPa, a shear modulus of 59.2 GPa and a density of 9.32 g/cm³. Its acoustic impedance is 47.1 MRayl.", "The three waves' speeds in km/s are 4.63, 3.14 and 3.14 along a. Over all directions they range from 1.81 to 5.50.", "Debye temperature: 368 K, from a mean speed of 2.77 km/s, which is over the single crystal's directions and weights the slowest waves most.", "Cahill's model gives 0.99 W/(m K) at 300 K for the conductivity that its lattice would have as a glass, which is roughly the least that it could have.", "In SCAN it is a metal, whose electrons carry and scatter heat, so Slack's estimate is left out."]}, "run_times": {"this_calculation": ["The learned potential PET-OMat, finite-difference Hessian to precondition DFT's relaxation, 2 runs (1 atom): 1 s each on 4 vCPUs (Intel Xeon).", "VASP, SCAN relaxation in a fixed cell for the elastic constants, 2 runs (1 atom, 32×32×32 k-mesh, 1 step): 2.6 to 3.3 min each on 16 vCPUs.", "Together these used 94 vCPU-minutes."]}}